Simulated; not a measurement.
{"formula": "ZrNb2Sb", "space_group": "Cmcm", "property": "relaxed structure and formation energy", "method": {"name": "r²SCAN", "program": "dft", "known_error": "On compounds other than oxides and halides in our tests, it missed measured formation enthalpies by 0.06 eV per atom and volumes by 1.6% on average. Its competing phases and elements may have used any of our builds. Put on one zero, their energies agreed within 0.13 meV per atom in nine of ten, but about one magnetic run in fifty ended in another state."}, "notes": ["A learned potential took the relaxation's first steps, and DFT finished it. No distortion of lower symmetry was looked for, except any that an order of spins or orbitals brings, so the crystal may be unstable against one.", "The values with spin–orbit coupling rest on a further run, with no atom moved. All the others leave it out.", "The hull is built from a list of measured and predicted phases of these elements, in the same method. Most of those were relaxed by a learned potential and then loosely by DFT, which in a few left the potential's cell as it was.", "In our tests the cohesive energies of 22 transition metals missed by 0.4 eV per atom on average, and a compound carries its elements' errors in proportion.", "The states at the Fermi level are averaged over about 0.1 eV.", "A label such as Nb1 counts that element's sites, in the structure's order.", "The formation energy is relative to ω-Zr (lower in r²SCAN than its usual form), bcc Nb and rhombohedral Sb."], "caution": "Some of these results are doubtful; see the notes after them.", "structure": {"cell": {"a": 3.623, "b": 20.237, "c": 4.434}, "sites": [["Zr", "4c", 0, 0.1927, 0.25], ["Nb", "4c", 0, 0.5617, 0.25], ["Nb", "4c", 0, 0.9472, 0.25], ["Sb", "4c", 0, 0.3383, 0.25]], "relaxed_in": "r²SCAN", "before_relaxation": {"source": "a guess, made by putting other elements into another crystal's structure, and relaxing or resizing it with learned potentials", "space_group": "Cmcm", "cell": {"a": 3.63, "b": 20.469, "c": 4.398}, "sites": [["Zr", "4c", 0, 0.194, 0.25], ["Nb", "4c", 0, 0.5611, 0.25], ["Nb", "4c", 0, 0.9456, 0.25], ["Sb", "4c", 0, 0.3383, 0.25]]}}, "values": {"formation_energy_eV_per_atom": -0.466, "energy_above_hull_meV_per_atom": 4, "cohesive_energy_eV_per_atom": 5.74, "band_gap_eV": 0.0, "states_at_fermi_level_per_eV_per_atom": 0.59, "unenhanced_sommerfeld_coefficient_mJ_per_K2_per_mol_of_atoms": 1.4, "density_g_per_cm3": 8.15, "volume_Å3_per_atom": 20.32, "magnetic_order": "none", "formation_energy_with_spin_orbit_eV_per_atom": -0.466, "band_gap_with_spin_orbit_eV": 0.0, "states_at_fermi_level_with_spin_orbit_per_eV_per_atom": 0.6, "dimensions_of_bonding": 3, "is_polar": false, "nearest_neighbours_Å": {"Nb–Sb": 2.85, "Nb–Nb": 2.87, "Zr–Sb": 2.93}, "neighbours": {"Zr": "5 Sb (4 at 2.93 and 1 at 2.95 Å), 4 Nb (2 at 3.21 and 2 at 3.60 Å) and 6 Zr (2 at 3.62 and 4 at 3.68 Å)", "Nb1": "8 Nb (4 at 2.87, 2 at 2.94 and 2 at 3.34 Å), 2 Sb at 3.00 Å and 2 Zr at 3.21 Å", "Nb2": "2 Sb at 2.85 Å, 8 Nb (4 at 2.87, 2 at 2.94 and 2 at 3.08 Å) and 2 Zr at 3.60 Å", "Sb": "4 Nb (2 at 2.85 and 2 at 3.00 Å) and 5 Zr (4 at 2.93 and 1 at 2.95 Å)"}, "shortest_distances_of_other_pairs_Å": {"Sb–Sb": 3.62}, "lowest_mixture_of_other_formulas": [{"formula": "ZrNbSb", "space_group": "I4/mmm", "share_of_atoms": 0.75, "formation_energy_eV_per_atom": -0.627, "structure_is_from": "our own calculations"}, {"formula": "Nb", "share_of_atoms": 0.25}], "energy_above_that_mixture_meV_per_atom": 4}, "notes_on_the_results": {"notes": ["Learned potentials relaxed some other structures of this formula and put them higher, and DFT didn't calculate them, so one may still be lower.", "The relaxed crystal is itself among the listed phases, one built by analogy with a form of ZrTi₂Sb.", "No lower state came from starting with parallel or opposed spins."]}, "run_times": {"relaxation_and_ground_state": ["The learned potential PET-MAD, first guess at the structure, which DFT may not use (8 atoms): 14 s on 4 vCPUs (AMD EPYC).", "r²SCAN single point, 8 runs (8 atoms): from 9 s (200 k-points, light settings) to 22 s (200 k-points, spin-polarised, light settings) on 4 vCPUs (AMD EPYC), summing to 1.9 min.", "r²SCAN single point, 4 runs (16 atoms, spin-polarised, light settings): from 13 s (100 k-points) to 24 s (144 k-points) on 16 vCPUs (AMD EPYC), summing to 65 s.", "r²SCAN relaxation (8 atoms, 240 k-points, 6 steps): 16 s on 16 vCPUs (AMD EPYC).", "r²SCAN single point with band energies (8 atoms, 384 k-points, bands at 254 k-points): 11 s on 16 vCPUs (AMD EPYC).", "r²SCAN single point with density of states (8 atoms, 189 k-points, 1,512-point k-mesh for the density of states): 8 s on 16 vCPUs (AMD EPYC).", "r²SCAN+SOC single point with density of states (8 atoms, 189 k-points, 1,512-point k-mesh for the density of states): 35 s on 16 vCPUs (AMD EPYC).", "Together these used 45 vCPU-minutes."]}}